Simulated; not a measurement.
{"formula": "Cr2Ni5Ir", "space_group": "Pbam", "property": "relaxed structure and formation energy", "method": {"name": "r²SCAN", "program": "dft", "known_error": "On magnetic metals in our tests, it missed measured formation enthalpies by 0.08 eV per atom and volumes by 2% on average. Its competing phases and elements may have used any of our builds. Put on one zero, their energies agreed within 0.13 meV per atom in nine of ten, but about one magnetic run in fifty ended in another state."}, "notes": ["A learned potential took the relaxation's first steps, and DFT finished it. No distortion of lower symmetry was looked for, except any that an order of spins or orbitals brings, so the crystal may be unstable against one.", "The values with spin–orbit coupling rest on a further run, with no atom moved and the spins started along c. All the others leave it out.", "The hull is built from a list of measured and predicted phases of these elements, in the same method. Most of those were relaxed by a learned potential and then loosely by DFT, which in a few left the potential's cell as it was.", "In our tests the cohesive energies of 22 transition metals missed by 0.4 eV per atom on average, and a compound carries its elements' errors in proportion.", "The states at the Fermi level are averaged over about 0.1 eV.", "A label such as Ni1 counts that element's sites, in the structure's order.", "The formation energy is relative to antiferromagnetic bcc Cr, ferromagnetic fcc Ni and fcc Ir.", "Our list of phases has no other structure of this formula, so none was compared.", "r²SCAN puts the magnetic metals Cr, Fe and Co too low in energy beside many of their compounds, so one that has been made can seem unstable, most of all where that element is among its competing phases. In our tests, the formation energies of CoSb, Co₂P, Zr₂Co, HfCo₂, FeGe, FeSi and Cr₃Si lay about 0.1 to 0.2 eV per atom above measured ones, but those of Pt's alloys with Cr or Fe (CrPt₃, FePt, FePt₃ and Fe₃Pt) lay about as far below.", "r²SCAN can give a metal moments that are too large, or that the real one lacks, and can choose the wrong order."], "values": {"formation_energy_eV_per_atom": -0.033, "energy_above_hull_meV_per_atom": 29, "cohesive_energy_eV_per_atom": 4.7, "band_gap_eV": 0.0, "states_at_fermi_level_per_eV_per_atom": 0.94, "unenhanced_sommerfeld_coefficient_mJ_per_K2_per_mol_of_atoms": 2.21, "density_g_per_cm3": 10.63, "volume_Å3_per_atom": 11.51, "magnetic_order": "ferrimagnetic", "kind_of_order_is_decided_in_this_method": true, "net_moment_μB_per_formula_unit": 3.43, "formation_energy_with_spin_orbit_eV_per_atom": -0.035, "band_gap_with_spin_orbit_eV": 0.0, "states_at_fermi_level_with_spin_orbit_per_eV_per_atom": 0.95, "dimensions_of_bonding": 3, "is_polar": false, "nearest_neighbours_Å": {"Cr–Ni": 2.49, "Ni–Ni": 2.5, "Ni–Ir": 2.54}, "neighbours": {"Cr": "10 Ni at 2.49 to 2.58 Å and 2 Ir at 2.55 Å [cuboctahedron]", "Ni1": "6 Ni (2 at 2.53 and 4 at 2.54 Å), 4 Cr at 2.53 Å and 2 Ir at 2.54 Å [cuboctahedron]", "Ni2": "4 Cr at 2.49 to 2.58 Å, 6 Ni (2 at 2.50, 2 at 2.53 and 2 at 2.54 Å) and 2 Ir at 2.56 Å [cuboctahedron]", "Ni3": "7 Ni (2 at 2.50, 3 at 2.53 and 2 at 2.54 Å), 4 Cr (2 at 2.52 and 2 at 2.54 Å) and 1 Ir at 2.54 Å [cuboctahedron]", "Ir": "8 Ni (4 at 2.54 and 4 at 2.56 Å) and 4 Cr at 2.55 Å [cuboctahedron]"}, "shortest_distances_of_other_pairs_Å": {"Cr–Cr": 3.57, "Ir–Ir": 3.58}, "lowest_mixture_of_other_formulas": [{"formula": "Ni", "share_of_atoms": 0.625}, {"formula": "CrIr", "space_group": "Pmma", "share_of_atoms": 0.25, "formation_energy_eV_per_atom": -0.249, "structure_is_by_analogy": true}, {"formula": "Cr", "share_of_atoms": 0.125}], "energy_above_that_mixture_meV_per_atom": 29}, "structure": {"cell": {"a": 5.075, "b": 10.134, "c": 3.582}, "sites": [["Cr", "4g", 0.2472, 0.1258, 0], ["Ni", "2b", 0, 0, 0.5], ["Ni", "4g", 0.2452, 0.8719, 0], ["Ni", "4h", 0.0005, 0.2493, 0.5], ["Ir", "2d", 0, 0.5, 0.5]], "relaxed_in": "r²SCAN", "before_relaxation": {"source": "a calculated one from the Alexandria database", "space_group": "Pbam", "cell": {"a": 5.117, "b": 10.222, "c": 3.578}, "sites": [["Cr", "4g", 0.2496, 0.1259, 0], ["Ni", "2b", 0, 0, 0.5], ["Ni", "4g", 0.2427, 0.8714, 0], ["Ni", "4h", 0.0039, 0.2493, 0.5], ["Ir", "2d", 0, 0.5, 0.5]]}}, "run_times": {"relaxation_and_ground_state": ["The learned potential PET-OMat, first guess at the structure, which DFT may not use (16 atoms): 12 s on 4 vCPUs (Intel Xeon).", "r²SCAN single point, with its SCF unconverged (16 atoms, 60 k-points, spin-polarised): 7.7 min on 4 vCPUs (Intel Xeon).", "r²SCAN single point, 2 runs (16 atoms, spin-polarised): 2.0 min (60 k-points) and 5.8 min (240 k-points, light settings) on 16 vCPUs (Intel Xeon).", "r²SCAN relaxation, 2 runs (spin-polarised): 38 s (16 atoms, 216 k-points, 5 steps) and 3.7 min (32 atoms, 240 k-points, 4 steps) on 16 vCPUs (Intel Xeon).", "r²SCAN single point (16 atoms, 240 k-points, light settings): 57 s on 4 vCPUs (Intel Xeon).", "r²SCAN single point, 19 runs (spin-polarised): from 8 s (16 atoms, 270 k-points, light settings) to 4.9 min (64 atoms, 56 k-points, light settings) on 16 vCPUs, summing to 16 min.", "r²SCAN single point with band energies (16 atoms, 512 k-points, bands at 228 k-points, spin-polarised): 82 s on 16 vCPUs (Intel Xeon).", "r²SCAN single point with density of states (16 atoms, 96 k-points, 768-point k-mesh for the density of states, spin-polarised): 41 s on 16 vCPUs (Intel Xeon).", "r²SCAN+SOC single point with density of states (16 atoms, 96 k-points, 768-point k-mesh for the density of states): 2.5 min on 16 vCPUs (Intel Xeon).", "Together these used 9.2 vCPU-hours."]}}